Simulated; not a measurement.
{"formula": "CsKSrI4", "space_group": "I4mm", "property": "relaxed structure and formation energy", "method": {"name": "r²SCAN+rVV10", "program": "our DFT code"}, "notes": ["A learned potential took the relaxation's first steps, and DFT finished it. No distortion of lower symmetry was looked for, except any that an order of spins or orbitals brings, so the crystal may be unstable against one.", "The values with spin–orbit coupling rest on a further run, with no atom moved. All the others leave it out. In our tests on six compounds, our DFT code and VASP differed by 0.01 eV per atom on average in the coupling's effect on the formation energy.", "The hull is built from a list of measured and predicted phases of these elements, in the same method. Most of those were relaxed by a learned potential and then loosely by DFT, which in a few left the potential's cell as it was.", "A label such as I1 counts that element's sites, in the structure's order.", "The formation energy is relative to bcc Cs, bcc K, fcc Sr (ferromagnetic in r²SCAN+rVV10, unlike the real metal; the moments lower that metal by about 8 meV per Sr atom) and solid I₂.", "Our list of phases has no other structure of this formula, so none was compared.", "The gap of a halide in r²SCAN+rVV10 is typically 25 to 35% too narrow, by our tests.", "With spin–orbit coupling a gap in r²SCAN+rVV10 is usually too narrow, so it needn't be nearer the real one than the gap without."], "structure": {"cell": {"a": 6.287, "c": 18.553}, "sites": [["Cs", "2a", 0, 0, 0], ["K", "2a", 0, 0, 0.2712], ["Sr", "2a", 0, 0, 0.6316], ["I", "2a", 0, 0, 0.4581], ["I", "2a", 0, 0, 0.8043], ["I", "4b", 0, 0.5, 0.1407]], "relaxed_in": "r²SCAN+rVV10", "before_relaxation": {"source": "a calculated one from the Alexandria database", "space_group": "I4mm", "cell": {"a": 6.421, "c": 18.867}, "sites": [["Cs", "2a", 0, 0, 0], ["K", "2a", 0, 0, 0.2766], ["Sr", "2a", 0, 0, 0.6348], ["I", "2a", 0, 0, 0.4619], ["I", "2a", 0, 0, 0.8052], ["I", "4b", 0, 0.5, 0.1413]]}}, "values": {"formation_energy_eV_per_atom": -1.748, "energy_above_hull_meV_per_atom": 100, "cohesive_energy_eV_per_atom": 3.1, "band_gap_eV": 4.03, "gap_is_direct": false, "least_direct_gap_eV": 4.16, "density_g_per_cm3": 3.48, "volume_Å3_per_atom": 52.38, "magnetic_order": "none", "formation_energy_with_spin_orbit_eV_per_atom": -1.733, "band_gap_with_spin_orbit_eV": 3.88, "least_direct_gap_with_spin_orbit_eV": 3.88, "dimensions_of_bonding": 3, "is_polar": true, "nearest_neighbours_Å": {"Sr–I": 3.15, "K–I": 3.47, "Cs–I": 3.63}, "neighbours": {"Cs": "9 I (1 at 3.63, 4 at 4.09 and 4 at 4.51 Å)", "K": "5 I (1 at 3.47 and 4 at 3.97 Å) [4 more I at 4.49 Å]", "Sr": "6 I (4 at 3.15, 1 at 3.20 and 1 at 3.22 Å) [SrI₆ octahedron, angles 87 to 93°]", "I1": "1 Sr at 3.22 Å, 1 K at 3.47 Å and 4 Cs at 4.51 Å", "I2": "1 Sr at 3.20 Å and 1 Cs at 3.63 Å", "I3": "2 Sr at 3.15 Å (174° apart), 2 K at 3.97 Å and 2 Cs at 4.09 Å"}, "lowest_mixture_of_other_formulas": [{"formula": "CsSr2I5", "space_group": "P2_1/c", "share_of_atoms": 0.571, "formation_energy_eV_per_atom": -1.937, "structure_is_from": "the Materials Project"}, {"formula": "KI", "space_group": "Fm-3m", "share_of_atoms": 0.286, "formation_energy_eV_per_atom": -1.693, "structure_is_from": "the Materials Project"}, {"formula": "CsI", "space_group": "Pm-3m", "share_of_atoms": 0.143, "formation_energy_eV_per_atom": -1.802, "structure_is_from": "the Materials Project"}], "energy_above_that_mixture_meV_per_atom": 100}, "notes_on_the_results": {"notes": ["Through its 6 I, Sr shares corners with 4 Sr (Sr–I–Sr 174°). That count leaves out Cs and K.", "No moments survive from a start with parallel spins.", "The band gap is indirect, from the zone-boundary point k = (0.5, 0.5, 0) to Γ. The least direct gap lies at Γ. Here k is in the reciprocal axes of the conventional cell."], "on_the_method": {"known_error": "On compounds with a large volume per atom in our tests, it missed measured formation enthalpies by 0.06 eV per atom and volumes by 1.7% on average. Its competing phases and elements may have used any of our builds. Put on one zero, their energies agreed within 0.13 meV per atom in nine of ten, but about one magnetic run in fifty ended in another state."}}, "run_times": {"relaxation_and_ground_state": ["The learned potential PET-MAD, first guess at the structure, which DFT may not use (7 atoms): 15 s on 4 vCPUs (AMD EPYC).", "Our DFT code, r²SCAN+rVV10 single point, 2 runs (7 atoms, 32 k-points): 9 s and 29 s (spin-polarised) on 4 vCPUs (Intel Xeon).", "Our DFT code, r²SCAN+rVV10 relaxation (7 atoms, 32 k-points, 6 steps): 20 s on 4 vCPUs (Intel Xeon).", "Our DFT code, r²SCAN+rVV10 relaxation (7 atoms, 100 k-points, 2 steps): 4 s on 16 vCPUs (AMD EPYC).", "Our DFT code, r²SCAN+rVV10 single point with band energies, 2 runs (7 atoms, 32 k-points): 14 s (bands at 14 k-points) and 22 s (bands at 40 k-points) on 4 vCPUs (Intel Xeon).", "Our DFT code, r²SCAN+rVV10+SOC single point with band energies, 2 runs (7 atoms, 32 k-points): 6 s (bands at 10 k-points) and 8 s (with a search for the band edges over many further k-points) on 16 vCPUs (AMD EPYC).", "Together these used 12 vCPU-minutes."]}}